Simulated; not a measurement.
{"material": "amorphous Zr₀.₈Si₀.₂O₂ on GaN", "family": "amorphous insulators on GaN and silicon carbide", "design": {"channel": "GaN", "host": "Zr", "guest": "Si", "share": 0.2, "nitrogen": 0}, "what": "one periodic stack of amorphous Zr₀.₈Si₀.₂O₂ and GaN(0001), with two interfaces", "formula": "Ga120Zr28H18N120O79Si7", "method": "Quenched from the melt with the learned potential PET-MAD, and partly relaxed in r²SCAN with the channel's inner planes held. The barriers use this stack's line-up, HSE06 edges for the channel, and dielectric-dependent PBE0 edges for the vibrating glass. The channel is two mirrored halves, whose backs are capped with hydrogen and face each other across a gap.", "check_against_measurements": {"summary": "Barriers for holes were compared with 18 photoemission values from three groups, mostly of simple oxides on GaN. A change of insulator within one group's values was 0.63 eV off, against 1.03 eV for predicting no change, but among the metal oxides alone it was hardly better than predicting no change. Barriers for electrons failed the same check (1.6 eV off, no better than no change), and oxynitrides, the interface's own dipole and the other properties are unchecked.", "properties": {"barrier for holes": {"bar": "missed, with an error in a change of 0.63 eV, where 0.5 was allowed and predicting no change gives 1.03", "least_change_taken_as_resolved": "0.65 eV"}}, "failed": {"barrier for electrons": "an error in a change of 1.63 eV, against a bar of 0.50 and 1.60 for predicting no change"}}, "known_limit": "Against 12 measured cases on GaN and SiC, ten of this method's conduction edges were within about 0.8 eV, as often high as low. MgO's was about 3 eV too low, and that of an oxide of Al and Ti 1.5 eV too high. So a change in the barrier for electrons between insulators was no better than predicting none.", "caveats": ["By our own rule, a cell is partly crystallised if its cations' strongest Bragg peak is over half a perfect crystal's. Glassy ones have 0.15 to 0.4 of it, and some lie between.", "The hybrid's gaps of these glasses can miss those of real films by about 2 eV either way. Silica's is 9.9 eV against a measured 8.9 (Afanas'ev and Stesmans, 2000), and MgO's barriers on GaN are 2.3 eV for holes and 0.1 for electrons, against a measured 1.2 and 2.8 (Supardan and colleagues, 2019)."], "against_photoemission": "This very pair wasn't compared. In the check's ZrO₂ on GaN, the insulator's conduction edge over the channel's valence edge is 0.32 eV below one group's measured value, and the barrier for holes is 0.75 eV above one group's measured value. This design may miss by another amount.", "quench_ps": 13.8, "partly_crystallised": false, "strongest_bragg_peak_of_the_cations": 0.197, "barriers_ev": {"electrons": 1.856, "holes": 1.091}, "r2scan_gap_at_one_k_point_ev": 2.393, "largest_force_left_ev_angstrom": 0.26, "structure_from_learned_potential": {"lattice_angstrom": [[9.567, 5.524, 0.0], [-9.567, 5.524, 0.0], [0.0, 0.0, 45.33]], "sites_fractional": [["Ga", 0.0021, 0.4992, 0.6189], ["Ga", 0.1691, 0.831, 0.6212], ["Ga", 0.002, 0.9982, 0.6169], ["Ga", 0.1703, 0.3333, 0.6175], ["Ga", 0.3334, 0.6657, 0.6203], ["Ga", 0.33, 0.1628, 0.6201], ["Ga", 0.5008, 0.4991, 0.6117], ["Ga", 0.6663, 0.8378, 0.6187], ["Ga", 0.4994, 0.998, 0.6189], ["Ga", 0.6712, 0.3302, 0.6195], ["Ga", 0.8354, 0.666, 0.6197], ["Ga", 0.8403, 0.1668, 0.6185], ["N", 0.1674, 0.6662, 0.6052], ["N", 0.3328, 0.9978, 0.6051], ["N", 0.1682, 0.1648, 0.6037], ["N", 0.3356, 0.5015, 0.604], ["N", 0.4985, 0.8308, 0.6049], ["N", 0.5014, 0.3306, 0.6062], ["N", 0.6677, 0.6687, 0.6051], ["N", 0.8346, 0.9988, 0.6039], ["N", 0.6692, 0.1624, 0.6049], ["N", 0.8345, 0.5004, 0.6051], ["N", 0.0035, 0.8309, 0.6053], ["N", 0.004, 0.335, 0.604], ["Ga", 0.1667, 0.6671, 0.5622], ["Ga", 0.3326, 0.9988, 0.5622], ["Ga", 0.1671, 0.1662, 0.5613], ["Ga", 0.332, 0.5007, 0.5608], ["Ga", 0.4994, 0.8329, 0.5619], ["Ga", 0.5, 0.3307, 0.5615], ["Ga", 0.6687, 0.6689, 0.5612], ["Ga", 0.8336, 0.0003, 0.5613], ["Ga", 0.667, 0.1654, 0.5619], ["Ga", 0.8339, 0.5002, 0.562], ["Ga", 0.0013, 0.8328, 0.562], ["Ga", 0.0002, 0.3337, 0.5614], ["N", 0.0, 0.5, 0.5475], ["N", 0.1667, 0.8333, 0.5475], ["N", 0.0, 0.0, 0.5475], ["N", 0.1667, 0.3333, 0.5475], ["N", 0.3333, 0.6667, 0.5475], ["N", 0.3333, 0.1667, 0.5475], ["N", 0.5, 0.5, 0.5475], ["N", 0.6667, 0.8333, 0.5475], ["N", 0.5, 0.0, 0.5475], ["N", 0.6667, 0.3333, 0.5475], ["N", 0.8333, 0.6667, 0.5475], ["N", 0.8333, 0.1667, 0.5475], ["Ga", 0.0, 0.5, 0.5044], ["Ga", 0.1667, 0.8333, 0.5044], ["Ga", 0.0, 0.0, 0.5044], ["Ga", 0.1667, 0.3333, 0.5044], ["Ga", 0.3333, 0.6667, 0.5044], ["Ga", 0.3333, 0.1667, 0.5044], ["Ga", 0.5, 0.5, 0.5044], ["Ga", 0.6667, 0.8333, 0.5044], ["Ga", 0.5, 0.0, 0.5044], ["Ga", 0.6667, 0.3333, 0.5044], ["Ga", 0.8333, 0.6667, 0.5044], ["Ga", 0.8333, 0.1667, 0.5044], ["N", 0.1667, 0.6667, 0.4902], ["N", 0.3333, 1.0, 0.4902], ["N", 0.1667, 0.1667, 0.4902], ["N", 0.3333, 0.5, 0.4902], ["N", 0.5, 0.8333, 0.4902], ["N", 0.5, 0.3333, 0.4902], ["N", 0.6667, 0.6667, 0.4902], ["N", 0.8333, 1.0, 0.4902], ["N", 0.6667, 0.1667, 0.4902], ["N", 0.8333, 0.5, 0.4902], ["N", 0.0, 0.8333, 0.4902], ["N", 1.0, 0.3333, 0.4902], ["Ga", 0.1667, 0.6667, 0.4471], ["Ga", 0.3333, 1.0, 0.4471], ["Ga", 0.1667, 0.1667, 0.4471], ["Ga", 0.3333, 0.5, 0.4471], ["Ga", 0.5, 0.8333, 0.4471], ["Ga", 0.5, 0.3333, 0.4471], ["Ga", 0.6667, 0.6667, 0.4471], ["Ga", 0.8333, 1.0, 0.4471], ["Ga", 0.6667, 0.1667, 0.4471], ["Ga", 0.8333, 0.5, 0.4471], ["Ga", 0.0, 0.8333, 0.4471], ["Ga", 1.0, 0.3333, 0.4471], ["N", 0.0, 0.5, 0.433], ["N", 0.1667, 0.8333, 0.433], ["N", 0.0, 0.0, 0.433], ["N", 0.1667, 0.3333, 0.433], ["N", 0.3333, 0.6667, 0.433], ["N", 0.3333, 0.1667, 0.433], ["N", 0.5, 0.5, 0.433], ["N", 0.6667, 0.8333, 0.433], ["N", 0.5, 0.0, 0.433], ["N", 0.6667, 0.3333, 0.433], ["N", 0.8333, 0.6667, 0.433], ["N", 0.8333, 0.1667, 0.433], ["Ga", 0.0, 0.5, 0.3898], ["Ga", 0.1667, 0.8333, 0.3898], ["Ga", 0.0, 0.0, 0.3898], ["Ga", 0.1667, 0.3333, 0.3898], ["Ga", 0.3333, 0.6667, 0.3898], ["Ga", 0.3333, 0.1667, 0.3898], ["Ga", 0.5, 0.5, 0.3898], ["Ga", 0.6667, 0.8333, 0.3898], ["Ga", 0.5, 0.0, 0.3898], ["Ga", 0.6667, 0.3333, 0.3898], ["Ga", 0.8333, 0.6667, 0.3898], ["Ga", 0.8333, 0.1667, 0.3898], ["N", 0.1667, 0.6667, 0.3757], ["N", 0.3333, 1.0, 0.3757], ["N", 0.1667, 0.1667, 0.3757], ["N", 0.3333, 0.5, 0.3757], ["N", 0.5, 0.8333, 0.3757], ["N", 0.5, 0.3333, 0.3757], ["N", 0.6667, 0.6667, 0.3757], ["N", 0.8333, 1.0, 0.3757], ["N", 0.6667, 0.1667, 0.3757], ["N", 0.8333, 0.5, 0.3757], ["N", 0.0, 0.8333, 0.3757], ["N", 1.0, 0.3333, 0.3757], ["H", 0.3333, 1.0, 0.3532], ["H", 0.1667, 0.1667, 0.3532], ["H", 0.3333, 0.5, 0.3532], ["H", 0.5, 0.8333, 0.3532], ["H", 0.6667, 0.6667, 0.3532], ["H", 0.6667, 0.1667, 0.3532], ["H", 0.8333, 0.5, 0.3532], ["H", 0.0, 0.8333, 0.3532], ["H", 1.0, 0.3333, 0.3532], ["Ga", 0.0015, 0.499, 0.9947], ["Ga", 0.1696, 0.8424, 0.9979], ["Ga", 0.0084, 0.0079, 0.0027], ["Ga", 0.1722, 0.3411, 0.001], ["Ga", 0.3411, 0.6681, 0.9979], ["Ga", 0.34, 0.1727, 0.0], ["Ga", 0.5043, 0.5045, 0.0045], ["Ga", 0.6718, 0.8404, 0.007], ["Ga", 0.5003, 0.0039, 0.9976], ["Ga", 0.6714, 0.3397, 0.9985], ["Ga", 0.84, 0.6749, 0.9985], ["Ga", 0.83, 0.1649, 0.002], ["N", 0.17, 0.6692, 0.0097], ["N", 0.3354, 0.0035, 0.0143], ["N", 0.1754, 0.1762, 0.0147], ["N", 0.3378, 0.5059, 0.016], ["N", 0.5033, 0.8393, 0.0138], ["N", 0.5064, 0.3379, 0.0152], ["N", 0.6742, 0.6738, 0.0152], ["N", 0.8392, 0.0029, 0.0169], ["N", 0.6651, 0.1702, 0.0134], ["N", 0.841, 0.5064, 0.012], ["N", 0.0048, 0.8387, 0.0148], ["N", 0.9987, 0.3351, 0.0132], ["Ga", 0.1665, 0.6667, 0.0552], ["Ga", 0.3333, 0.0001, 0.0567], ["Ga", 0.1689, 0.1686, 0.0575], ["Ga", 0.3334, 0.501, 0.0581], ["Ga", 0.4985, 0.8342, 0.0574], ["Ga", 0.5008, 0.3327, 0.0576], ["Ga", 0.6687, 0.667, 0.0584], ["Ga", 0.8352, 0.0013, 0.0592], ["Ga", 0.6652, 0.1669, 0.0566], ["Ga", 0.835, 0.5006, 0.0559], ["Ga", 0.001, 0.8335, 0.0572], ["Ga", 1.0, 0.3345, 0.0566], ["N", 0.0, 0.5, 0.0714], ["N", 0.1667, 0.8333, 0.0714], ["N", 0.0, 0.0, 0.0714], ["N", 0.1667, 0.3333, 0.0714], ["N", 0.3333, 0.6667, 0.0714], ["N", 0.3333, 0.1667, 0.0714], ["N", 0.5, 0.5, 0.0714], ["N", 0.6667, 0.8333, 0.0714], ["N", 0.5, 0.0, 0.0714], ["N", 0.6667, 0.3333, 0.0714], ["N", 0.8333, 0.6667, 0.0714], ["N", 0.8333, 0.1667, 0.0714], ["Ga", 0.0, 0.5, 0.1146], ["Ga", 0.1667, 0.8333, 0.1146], ["Ga", 0.0, 0.0, 0.1146], ["Ga", 0.1667, 0.3333, 0.1146], ["Ga", 0.3333, 0.6667, 0.1146], ["Ga", 0.3333, 0.1667, 0.1146], ["Ga", 0.5, 0.5, 0.1146], ["Ga", 0.6667, 0.8333, 0.1146], ["Ga", 0.5, 0.0, 0.1146], ["Ga", 0.6667, 0.3333, 0.1146], ["Ga", 0.8333, 0.6667, 0.1146], ["Ga", 0.8333, 0.1667, 0.1146], ["N", 0.1667, 0.6667, 0.1287], ["N", 0.3333, 1.0, 0.1287], ["N", 0.1667, 0.1667, 0.1287], ["N", 0.3333, 0.5, 0.1287], ["N", 0.5, 0.8333, 0.1287], ["N", 0.5, 0.3333, 0.1287], ["N", 0.6667, 0.6667, 0.1287], ["N", 0.8333, 1.0, 0.1287], ["N", 0.6667, 0.1667, 0.1287], ["N", 0.8333, 0.5, 0.1287], ["N", 0.0, 0.8333, 0.1287], ["N", 1.0, 0.3333, 0.1287], ["Ga", 0.1667, 0.6667, 0.1719], ["Ga", 0.3333, 1.0, 0.1719], ["Ga", 0.1667, 0.1667, 0.1719], ["Ga", 0.3333, 0.5, 0.1719], ["Ga", 0.5, 0.8333, 0.1719], ["Ga", 0.5, 0.3333, 0.1719], ["Ga", 0.6667, 0.6667, 0.1719], ["Ga", 0.8333, 1.0, 0.1719], ["Ga", 0.6667, 0.1667, 0.1719], ["Ga", 0.8333, 0.5, 0.1719], ["Ga", 0.0, 0.8333, 0.1719], ["Ga", 1.0, 0.3333, 0.1719], ["N", 0.0, 0.5, 0.186], ["N", 0.1667, 0.8333, 0.186], ["N", 0.0, 0.0, 0.186], ["N", 0.1667, 0.3333, 0.186], ["N", 0.3333, 0.6667, 0.186], ["N", 0.3333, 0.1667, 0.186], ["N", 0.5, 0.5, 0.186], ["N", 0.6667, 0.8333, 0.186], ["N", 0.5, 0.0, 0.186], ["N", 0.6667, 0.3333, 0.186], ["N", 0.8333, 0.6667, 0.186], ["N", 0.8333, 0.1667, 0.186], ["Ga", 0.0, 0.5, 0.2292], ["Ga", 0.1667, 0.8333, 0.2292], ["Ga", 0.0, 0.0, 0.2292], ["Ga", 0.1667, 0.3333, 0.2292], ["Ga", 0.3333, 0.6667, 0.2292], ["Ga", 0.3333, 0.1667, 0.2292], ["Ga", 0.5, 0.5, 0.2292], ["Ga", 0.6667, 0.8333, 0.2292], ["Ga", 0.5, 0.0, 0.2292], ["Ga", 0.6667, 0.3333, 0.2292], ["Ga", 0.8333, 0.6667, 0.2292], ["Ga", 0.8333, 0.1667, 0.2292], ["N", 0.1667, 0.6667, 0.2433], ["N", 0.3333, 1.0, 0.2433], ["N", 0.1667, 0.1667, 0.2433], ["N", 0.3333, 0.5, 0.2433], ["N", 0.5, 0.8333, 0.2433], ["N", 0.5, 0.3333, 0.2433], ["N", 0.6667, 0.6667, 0.2433], ["N", 0.8333, 1.0, 0.2433], ["N", 0.6667, 0.1667, 0.2433], ["N", 0.8333, 0.5, 0.2433], ["N", 0.0, 0.8333, 0.2433], ["N", 1.0, 0.3333, 0.2433], ["H", 0.3333, 1.0, 0.2658], ["H", 0.1667, 0.1667, 0.2658], ["H", 0.3333, 0.5, 0.2658], ["H", 0.5, 0.8333, 0.2658], ["H", 0.6667, 0.6667, 0.2658], ["H", 0.6667, 0.1667, 0.2658], ["H", 0.8333, 0.5, 0.2658], ["H", 0.0, 0.8333, 0.2658], ["H", 1.0, 0.3333, 0.2658], ["O", 0.6336, 0.3571, 0.762], ["O", 0.4593, 0.9859, 0.9585], ["O", 0.6765, 0.8654, 0.6596], ["O", 0.8238, 0.6886, 0.6592], ["O", 0.4982, 0.0861, 0.7113], ["Zr", 0.8433, 0.5325, 0.742], ["O", 0.4103, 0.885, 0.8343], ["O", 0.9362, 0.0064, 0.7119], ["O", 0.9944, 0.4675, 0.9519], ["O", 0.2945, 0.8004, 0.7816], ["O", 0.9805, 0.0624, 0.7677], ["O", 0.2039, 0.2791, 0.7198], ["O", 0.0031, 0.6, 0.7155], ["O", 0.3095, 0.538, 0.8437], ["O", 0.9005, 0.4427, 0.7777], ["O", 0.5656, 0.923, 0.747], ["Zr", 0.5235, 0.3043, 0.7984], ["Zr", 0.8466, 0.325, 0.6831], ["Zr", 0.5268, 0.3653, 0.9349], ["O", 0.4685, 0.1019, 0.7794], ["O", 0.6733, 0.3616, 0.9581], ["O", 0.1158, 0.2714, 0.8189], ["O", 0.1908, 0.3991, 0.9629], ["Zr", 0.0304, 0.8013, 0.8672], ["O", 0.4961, 0.4623, 0.8153], ["Zr", 0.3172, 0.0037, 0.6875], ["O", 0.327, 0.5992, 0.7881], ["O", 0.6149, 0.1138, 0.8615], ["Zr", 0.9168, 0.573, 0.8149], ["O", 0.1603, 0.9916, 0.9052], ["Si", 0.7826, 0.1865, 0.866], ["O", 0.009, 0.4948, 0.6601], ["O", 0.7638, 0.3428, 0.7207], ["O", 0.4129, 0.4852, 0.9181], ["O", 0.4347, 0.3678, 0.869], ["O", 0.9882, 0.9959, 0.6578], ["O", 0.6683, 0.8173, 0.713], ["Zr", 0.0524, 0.1822, 0.6817], ["O", 0.3954, 0.6725, 0.9597], ["O", 0.7064, 0.4244, 0.8237], ["O", 0.0162, 0.0462, 0.9629], ["Zr", 0.3843, 0.7346, 0.7507], ["O", 0.3196, 0.1362, 0.6598], ["Si", 0.4803, 0.6126, 0.9426], ["Zr", 0.8007, 0.0088, 0.7437], ["O", 0.3162, 0.6497, 0.66], ["O", 0.8693, 0.9673, 0.8215], ["O", 0.8365, 0.3165, 0.8886], ["O", 0.7375, 0.0993, 0.7093], ["Zr", 0.6355, 0.5098, 0.8576], ["O", 0.3299, 0.2705, 0.778], ["O", 0.1613, 0.8905, 0.9589], ["Zr", 0.1726, 0.6481, 0.6866], ["Zr", 0.9583, 0.3102, 0.7944], ["Zr", 0.8773, 0.5008, 0.9061], ["O", 0.1787, 0.8189, 0.6634], ["O", 0.7029, 0.3181, 0.658], ["Zr", 0.2902, 0.4374, 0.8817], ["O", 0.825, 0.068, 0.8758], ["O", 0.3935, 0.1458, 0.8314], ["O", 0.1408, 0.9675, 0.7845], ["Si", 0.9099, 0.0888, 0.9452], ["O", 0.8601, 0.714, 0.9595], ["O", 0.3489, 0.8128, 0.71], ["O", 0.4404, 0.1991, 0.9078], ["O", 0.0205, 0.7086, 0.9094], ["O", 0.9915, 0.2359, 0.9284], ["O", 0.5325, 0.8644, 0.8828], ["O", 0.1166, 0.0059, 0.8478], ["O", 0.1933, 0.3189, 0.6566], ["Zr", 0.9982, 0.111, 0.8478], ["O", 0.9028, 0.6748, 0.7772], ["Zr", 0.2608, 0.6737, 0.8216], ["O", 0.2365, 0.5546, 0.7237], ["O", 0.8883, 0.1875, 0.6588], ["Zr", 0.3029, 0.9661, 0.805], ["Si", 0.4794, 0.9569, 0.8664], ["O", 0.6254, 0.6742, 0.8635], ["Zr", 0.1742, 0.1237, 0.7517], ["O", 0.8678, 0.2305, 0.8345], ["Si", 0.1513, 0.3887, 0.7302], ["Zr", 0.3058, 0.4186, 0.8019], ["Zr", 0.6239, 0.1698, 0.7455], ["Zr", 0.335, 0.0149, 0.9329], ["O", 0.2126, 0.0231, 0.7213], ["O", 0.4846, 0.9828, 0.6595], ["O", 0.0114, 0.3203, 0.7096], ["Zr", 0.7005, 0.8423, 0.8906], ["O", 0.064, 0.5062, 0.8195], ["O", 0.1374, 0.7662, 0.8302], ["O", 0.355, 0.9644, 0.8843], ["O", 0.6843, 0.477, 0.9022], ["O", 0.1273, 0.3609, 0.7656], ["O", 0.74, 0.6361, 0.7243], ["Si", 0.0876, 0.3992, 0.9379], ["Zr", 0.9814, 0.8629, 0.9318], ["O", 0.3684, 0.1917, 0.9597], ["O", 0.8844, 0.8236, 0.8872], ["Zr", 0.9251, 0.8657, 0.7934], ["O", 0.8979, 0.5716, 0.8638], ["O", 0.7936, 0.1641, 0.7682], ["Zr", 0.5611, 0.9315, 0.6939], ["O", 0.17, 0.2314, 0.8781], ["O", 0.6146, 0.7364, 0.9273], ["O", 0.1611, 0.4776, 0.9072], ["O", 0.7909, 0.0912, 0.965], ["O", 0.7529, 0.8153, 0.7649], ["Si", 0.6541, 0.7029, 0.739], ["O", 0.5269, 0.521, 0.9643], ["Zr", 0.3041, 0.1436, 0.8723], ["O", 0.8516, 0.9567, 0.9239], ["O", 0.889, 0.7401, 0.8297], ["O", 0.495, 0.6231, 0.7482], ["Zr", 0.8233, 0.8374, 0.6813]]}, "structure_after_r2scan": {"lattice_angstrom": [[9.567, 5.524, 0.0], [-9.567, 5.524, 0.0], [0.0, 0.0, 45.33]], "sites_fractional": [["Ga", 1.0, 0.4963, 0.6176], ["Ga", 0.1654, 0.8274, 0.6211], ["Ga", 0.9989, 0.9971, 0.6166], ["Ga", 0.166, 0.3295, 0.6184], ["Ga", 0.3303, 0.6635, 0.6206], ["Ga", 0.3279, 0.1602, 0.62], ["Ga", 0.4994, 0.4979, 0.6122], ["Ga", 0.6627, 0.8358, 0.618], ["Ga", 0.4962, 0.9953, 0.6194], ["Ga", 0.6691, 0.3299, 0.6198], ["Ga", 0.8335, 0.6639, 0.6196], ["Ga", 0.8363, 0.166, 0.6193], ["N", 0.1662, 0.6647, 0.6048], ["N", 0.33, 0.9949, 0.6051], ["N", 0.1664, 0.1634, 0.6038], ["N", 0.3326, 0.4985, 0.6048], ["N", 0.4948, 0.8285, 0.6046], ["N", 0.4991, 0.3291, 0.606], ["N", 0.6661, 0.6673, 0.6049], ["N", 0.8314, 0.9985, 0.6039], ["N", 0.6657, 0.1611, 0.6054], ["N", 0.8327, 0.499, 0.6047], ["N", 0.0012, 0.8297, 0.6052], ["N", 0.0011, 0.3312, 0.6038], ["Ga", 0.1668, 0.6672, 0.5621], ["Ga", 0.3324, 0.9985, 0.5623], ["Ga", 0.167, 0.1663, 0.5615], ["Ga", 0.3315, 0.5003, 0.5613], ["Ga", 0.4988, 0.8328, 0.5619], ["Ga", 0.4998, 0.3306, 0.5616], ["Ga", 0.6684, 0.6686, 0.5612], ["Ga", 0.8332, 0.0007, 0.5614], ["Ga", 0.6666, 0.1652, 0.5623], ["Ga", 0.8335, 0.5001, 0.5619], ["Ga", 0.0012, 0.8327, 0.5621], ["Ga", 0.9998, 0.3328, 0.5614], ["N", 0.0, 0.5, 0.5475], ["N", 0.1667, 0.8333, 0.5475], ["N", 0.0, 0.0, 0.5475], ["N", 0.1667, 0.3333, 0.5475], ["N", 0.3333, 0.6667, 0.5475], ["N", 0.3333, 0.1667, 0.5475], ["N", 0.5, 0.5, 0.5475], ["N", 0.6667, 0.8333, 0.5475], ["N", 0.5, 0.0, 0.5475], ["N", 0.6667, 0.3333, 0.5475], ["N", 0.8333, 0.6667, 0.5475], ["N", 0.8333, 0.1667, 0.5475], ["Ga", 0.0, 0.5, 0.5044], ["Ga", 0.1667, 0.8333, 0.5044], ["Ga", 0.0, 0.0, 0.5044], ["Ga", 0.1667, 0.3333, 0.5044], ["Ga", 0.3333, 0.6667, 0.5044], ["Ga", 0.3333, 0.1667, 0.5044], ["Ga", 0.5, 0.5, 0.5044], ["Ga", 0.6667, 0.8333, 0.5044], ["Ga", 0.5, 0.0, 0.5044], ["Ga", 0.6667, 0.3333, 0.5044], ["Ga", 0.8333, 0.6667, 0.5044], ["Ga", 0.8333, 0.1667, 0.5044], ["N", 0.1667, 0.6667, 0.4902], ["N", 0.3333, 1.0, 0.4902], ["N", 0.1667, 0.1667, 0.4902], ["N", 0.3333, 0.5, 0.4902], ["N", 0.5, 0.8333, 0.4902], ["N", 0.5, 0.3333, 0.4902], ["N", 0.6667, 0.6667, 0.4902], ["N", 0.8333, 1.0, 0.4902], ["N", 0.6667, 0.1667, 0.4902], ["N", 0.8333, 0.5, 0.4902], ["N", 0.0, 0.8333, 0.4902], ["N", 1.0, 0.3333, 0.4902], ["Ga", 0.1667, 0.6667, 0.4471], ["Ga", 0.3333, 1.0, 0.4471], ["Ga", 0.1667, 0.1667, 0.4471], ["Ga", 0.3333, 0.5, 0.4471], ["Ga", 0.5, 0.8333, 0.4471], ["Ga", 0.5, 0.3333, 0.4471], ["Ga", 0.6667, 0.6667, 0.4471], ["Ga", 0.8333, 1.0, 0.4471], ["Ga", 0.6667, 0.1667, 0.4471], ["Ga", 0.8333, 0.5, 0.4471], ["Ga", 0.0, 0.8333, 0.4471], ["Ga", 1.0, 0.3333, 0.4471], ["N", 0.0, 0.5, 0.433], ["N", 0.1667, 0.8333, 0.433], ["N", 0.0, 0.0, 0.433], ["N", 0.1667, 0.3333, 0.433], ["N", 0.3333, 0.6667, 0.433], ["N", 0.3333, 0.1667, 0.433], ["N", 0.5, 0.5, 0.433], ["N", 0.6667, 0.8333, 0.433], ["N", 0.5, 0.0, 0.433], ["N", 0.6667, 0.3333, 0.433], ["N", 0.8333, 0.6667, 0.433], ["N", 0.8333, 0.1667, 0.433], ["Ga", 0.0, 0.5, 0.3898], ["Ga", 0.1667, 0.8333, 0.3898], ["Ga", 0.0, 0.0, 0.3898], ["Ga", 0.1667, 0.3333, 0.3898], ["Ga", 0.3333, 0.6667, 0.3898], ["Ga", 0.3333, 0.1667, 0.3898], ["Ga", 0.5, 0.5, 0.3898], ["Ga", 0.6667, 0.8333, 0.3898], ["Ga", 0.5, 0.0, 0.3898], ["Ga", 0.6667, 0.3333, 0.3898], ["Ga", 0.8333, 0.6667, 0.3898], ["Ga", 0.8333, 0.1667, 0.3898], ["N", 0.1667, 0.6667, 0.3757], ["N", 0.3333, 1.0, 0.3757], ["N", 0.1667, 0.1667, 0.3757], ["N", 0.3333, 0.5, 0.3757], ["N", 0.5, 0.8333, 0.3757], ["N", 0.5, 0.3333, 0.3757], ["N", 0.6667, 0.6667, 0.3757], ["N", 0.8333, 1.0, 0.3757], ["N", 0.6667, 0.1667, 0.3757], ["N", 0.8333, 0.5, 0.3757], ["N", 0.0, 0.8333, 0.3757], ["N", 1.0, 0.3333, 0.3757], ["H", 0.3333, 1.0, 0.3532], ["H", 0.1667, 0.1667, 0.3532], ["H", 0.3333, 0.5, 0.3532], ["H", 0.5, 0.8333, 0.3532], ["H", 0.6667, 0.6667, 0.3532], ["H", 0.6667, 0.1667, 0.3532], ["H", 0.8333, 0.5, 0.3532], ["H", 0.0, 0.8333, 0.3532], ["H", 1.0, 0.3333, 0.3532], ["Ga", 0.9964, 0.4965, 0.996], ["Ga", 0.1654, 0.8381, 0.9988], ["Ga", 0.0065, 0.0051, 0.0044], ["Ga", 0.1675, 0.3366, 0.0006], ["Ga", 0.3382, 0.667, 0.9982], ["Ga", 0.3386, 0.1718, 0.0002], ["Ga", 0.502, 0.5051, 0.0038], ["Ga", 0.6759, 0.8517, 0.0023], ["Ga", 0.4959, 0.9993, 0.9977], ["Ga", 0.669, 0.3398, 0.9971], ["Ga", 0.8355, 0.6736, 0.9991], ["Ga", 0.8233, 0.1547, 0.0033], ["N", 0.1667, 0.6663, 0.0104], ["N", 0.3324, 0.0018, 0.0143], ["N", 0.1743, 0.1744, 0.0147], ["N", 0.3329, 0.5021, 0.0154], ["N", 0.5014, 0.837, 0.0136], ["N", 0.5056, 0.3384, 0.0146], ["N", 0.6701, 0.6776, 0.0138], ["N", 0.8422, 0.0037, 0.019], ["N", 0.6626, 0.1693, 0.0126], ["N", 0.8361, 0.5042, 0.0122], ["N", 0.0021, 0.8356, 0.0154], ["N", 0.9931, 0.3297, 0.013], ["Ga", 0.1663, 0.6664, 0.0555], ["Ga", 0.333, 0.9999, 0.0568], ["Ga", 0.1687, 0.1686, 0.0576], ["Ga", 0.3329, 0.5005, 0.0577], ["Ga", 0.4996, 0.8339, 0.0569], ["Ga", 0.501, 0.3331, 0.0573], ["Ga", 0.6683, 0.669, 0.0572], ["Ga", 0.8342, 1.0, 0.0601], ["Ga", 0.6646, 0.1671, 0.0565], ["Ga", 0.8339, 0.5002, 0.056], ["Ga", 0.0004, 0.833, 0.0577], ["Ga", 0.9992, 0.3334, 0.0567], ["N", 0.0, 0.5, 0.0714], ["N", 0.1667, 0.8333, 0.0714], ["N", 0.0, 0.0, 0.0714], ["N", 0.1667, 0.3333, 0.0714], ["N", 0.3333, 0.6667, 0.0714], ["N", 0.3333, 0.1667, 0.0714], ["N", 0.5, 0.5, 0.0714], ["N", 0.6667, 0.8333, 0.0714], ["N", 0.5, 0.0, 0.0714], ["N", 0.6667, 0.3333, 0.0714], ["N", 0.8333, 0.6667, 0.0714], ["N", 0.8333, 0.1667, 0.0714], ["Ga", 0.0, 0.5, 0.1146], ["Ga", 0.1667, 0.8333, 0.1146], ["Ga", 0.0, 0.0, 0.1146], ["Ga", 0.1667, 0.3333, 0.1146], ["Ga", 0.3333, 0.6667, 0.1146], ["Ga", 0.3333, 0.1667, 0.1146], ["Ga", 0.5, 0.5, 0.1146], ["Ga", 0.6667, 0.8333, 0.1146], ["Ga", 0.5, 0.0, 0.1146], ["Ga", 0.6667, 0.3333, 0.1146], ["Ga", 0.8333, 0.6667, 0.1146], ["Ga", 0.8333, 0.1667, 0.1146], ["N", 0.1667, 0.6667, 0.1287], ["N", 0.3333, 1.0, 0.1287], ["N", 0.1667, 0.1667, 0.1287], ["N", 0.3333, 0.5, 0.1287], ["N", 0.5, 0.8333, 0.1287], ["N", 0.5, 0.3333, 0.1287], ["N", 0.6667, 0.6667, 0.1287], ["N", 0.8333, 1.0, 0.1287], ["N", 0.6667, 0.1667, 0.1287], ["N", 0.8333, 0.5, 0.1287], ["N", 0.0, 0.8333, 0.1287], ["N", 1.0, 0.3333, 0.1287], ["Ga", 0.1667, 0.6667, 0.1719], ["Ga", 0.3333, 1.0, 0.1719], ["Ga", 0.1667, 0.1667, 0.1719], ["Ga", 0.3333, 0.5, 0.1719], ["Ga", 0.5, 0.8333, 0.1719], ["Ga", 0.5, 0.3333, 0.1719], ["Ga", 0.6667, 0.6667, 0.1719], ["Ga", 0.8333, 1.0, 0.1719], ["Ga", 0.6667, 0.1667, 0.1719], ["Ga", 0.8333, 0.5, 0.1719], ["Ga", 0.0, 0.8333, 0.1719], ["Ga", 1.0, 0.3333, 0.1719], ["N", 0.0, 0.5, 0.186], ["N", 0.1667, 0.8333, 0.186], ["N", 0.0, 0.0, 0.186], ["N", 0.1667, 0.3333, 0.186], ["N", 0.3333, 0.6667, 0.186], ["N", 0.3333, 0.1667, 0.186], ["N", 0.5, 0.5, 0.186], ["N", 0.6667, 0.8333, 0.186], ["N", 0.5, 0.0, 0.186], ["N", 0.6667, 0.3333, 0.186], ["N", 0.8333, 0.6667, 0.186], ["N", 0.8333, 0.1667, 0.186], ["Ga", 0.0, 0.5, 0.2292], ["Ga", 0.1667, 0.8333, 0.2292], ["Ga", 0.0, 0.0, 0.2292], ["Ga", 0.1667, 0.3333, 0.2292], ["Ga", 0.3333, 0.6667, 0.2292], ["Ga", 0.3333, 0.1667, 0.2292], ["Ga", 0.5, 0.5, 0.2292], ["Ga", 0.6667, 0.8333, 0.2292], ["Ga", 0.5, 0.0, 0.2292], ["Ga", 0.6667, 0.3333, 0.2292], ["Ga", 0.8333, 0.6667, 0.2292], ["Ga", 0.8333, 0.1667, 0.2292], ["N", 0.1667, 0.6667, 0.2433], ["N", 0.3333, 1.0, 0.2433], ["N", 0.1667, 0.1667, 0.2433], ["N", 0.3333, 0.5, 0.2433], ["N", 0.5, 0.8333, 0.2433], ["N", 0.5, 0.3333, 0.2433], ["N", 0.6667, 0.6667, 0.2433], ["N", 0.8333, 1.0, 0.2433], ["N", 0.6667, 0.1667, 0.2433], ["N", 0.8333, 0.5, 0.2433], ["N", 0.0, 0.8333, 0.2433], ["N", 1.0, 0.3333, 0.2433], ["H", 0.3333, 1.0, 0.2658], ["H", 0.1667, 0.1667, 0.2658], ["H", 0.3333, 0.5, 0.2658], ["H", 0.5, 0.8333, 0.2658], ["H", 0.6667, 0.6667, 0.2658], ["H", 0.6667, 0.1667, 0.2658], ["H", 0.8333, 0.5, 0.2658], ["H", 0.0, 0.8333, 0.2658], ["H", 1.0, 0.3333, 0.2658], ["O", 0.6007, 0.3222, 0.7624], ["O", 0.4549, 0.9805, 0.9587], ["O", 0.6626, 0.8535, 0.6588], ["O", 0.8199, 0.6828, 0.6591], ["O", 0.4744, 0.0543, 0.7123], ["Zr", 0.8045, 0.4867, 0.7432], ["O", 0.3708, 0.8532, 0.8372], ["O", 0.9199, 0.9866, 0.7116], ["O", 0.981, 0.4601, 0.9542], ["O", 0.2728, 0.7746, 0.7833], ["O", 0.9519, 0.0259, 0.7672], ["O", 0.1768, 0.2571, 0.7209], ["O", 0.9528, 0.5373, 0.7109], ["O", 0.2699, 0.5023, 0.8453], ["O", 0.8586, 0.396, 0.7784], ["O", 0.5399, 0.8884, 0.7474], ["Zr", 0.4878, 0.2716, 0.7985], ["Zr", 0.8411, 0.3374, 0.6845], ["Zr", 0.5123, 0.3553, 0.9335], ["O", 0.4335, 0.0698, 0.7802], ["O", 0.6658, 0.3611, 0.9562], ["O", 0.07, 0.2281, 0.8213], ["O", 0.1679, 0.3676, 0.9613], ["Zr", 0.9897, 0.7639, 0.8637], ["O", 0.4559, 0.4287, 0.8161], ["Zr", 0.304, 0.9917, 0.6866], ["O", 0.3074, 0.5703, 0.7895], ["O", 0.5774, 0.0833, 0.8627], ["Zr", 0.8842, 0.528, 0.8149], ["O", 0.152, 0.9941, 0.909], ["Si", 0.7459, 0.1641, 0.8658], ["O", 0.0091, 0.4901, 0.658], ["O", 0.7275, 0.2994, 0.7213], ["O", 0.386, 0.4733, 0.9169], ["O", 0.3984, 0.3423, 0.8702], ["O", 0.9736, 0.9915, 0.6569], ["O", 0.65, 0.7824, 0.7119], ["Zr", 0.0297, 0.1706, 0.6824], ["O", 0.3698, 0.655, 0.959], ["O", 0.6695, 0.3973, 0.8244], ["O", 0.9933, 0.0268, 0.9643], ["Zr", 0.358, 0.7053, 0.752], ["O", 0.3132, 0.1299, 0.6595], ["Si", 0.4568, 0.5972, 0.9418], ["Zr", 0.7722, 0.9734, 0.7435], ["O", 0.312, 0.6487, 0.6605], ["O", 0.8477, 0.9367, 0.8197], ["O", 0.7948, 0.2835, 0.8909], ["O", 0.7111, 0.0565, 0.7095], ["Zr", 0.59, 0.4843, 0.8548], ["O", 0.2927, 0.237, 0.7792], ["O", 0.1501, 0.8755, 0.9593], ["Zr", 0.1586, 0.6316, 0.6865], ["Zr", 0.9197, 0.2642, 0.7964], ["Zr", 0.8489, 0.4744, 0.9053], ["O", 0.1667, 0.8071, 0.6631], ["O", 0.6974, 0.3279, 0.6587], ["Zr", 0.2466, 0.4013, 0.883], ["O", 0.7946, 0.0482, 0.8733], ["O", 0.3717, 0.1223, 0.8323], ["O", 0.1105, 0.9316, 0.783], ["Si", 0.871, 0.0483, 0.9484], ["O", 0.8506, 0.7076, 0.9601], ["O", 0.3248, 0.7874, 0.7109], ["O", 0.4329, 0.1854, 0.9074], ["O", 0.9738, 0.6951, 0.9073], ["O", 0.925, 0.2058, 0.938], ["O", 0.5037, 0.8379, 0.8846], ["O", 0.1113, 0.9705, 0.8462], ["O", 0.1731, 0.3087, 0.6577], ["Zr", 0.9672, 0.0492, 0.8516], ["O", 0.88, 0.6378, 0.7771], ["Zr", 0.2308, 0.6438, 0.8214], ["O", 0.2033, 0.5289, 0.7249], ["O", 0.8729, 0.189, 0.6596], ["Zr", 0.2674, 0.9366, 0.8074], ["Si", 0.4463, 0.9273, 0.8684], ["O", 0.6049, 0.66, 0.8638], ["Zr", 0.1448, 0.0921, 0.751], ["O", 0.8122, 0.2258, 0.8337], ["Si", 0.1211, 0.363, 0.7321], ["Zr", 0.2595, 0.3795, 0.8038], ["Zr", 0.5936, 0.1322, 0.7473], ["Zr", 0.3266, 0.0059, 0.9339], ["O", 0.1901, 0.0012, 0.7196], ["O", 0.4714, 0.9698, 0.6595], ["O", 0.9811, 0.2943, 0.7116], ["Zr", 0.6764, 0.8251, 0.8904], ["O", 0.0416, 0.474, 0.8163], ["O", 0.1004, 0.7314, 0.8279], ["O", 0.3274, 0.9389, 0.8875], ["O", 0.6622, 0.4611, 0.8989], ["O", 0.0979, 0.3324, 0.7674], ["O", 0.6986, 0.5815, 0.7266], ["Si", 0.0506, 0.3691, 0.9407], ["Zr", 0.9771, 0.8546, 0.9328], ["O", 0.3612, 0.1854, 0.9596], ["O", 0.8827, 0.8571, 0.8774], ["Zr", 0.8957, 0.8271, 0.7921], ["O", 0.8975, 0.5381, 0.8634], ["O", 0.7622, 0.123, 0.7688], ["Zr", 0.5363, 0.9008, 0.6935], ["O", 0.1379, 0.1941, 0.8784], ["O", 0.5967, 0.7197, 0.9276], ["O", 0.1058, 0.4261, 0.9076], ["O", 0.7393, 0.0079, 0.9704], ["O", 0.7251, 0.7769, 0.764], ["Si", 0.6241, 0.6647, 0.7381], ["O", 0.5038, 0.5047, 0.9632], ["Zr", 0.2849, 0.1207, 0.8739], ["O", 0.8382, 0.9375, 0.9229], ["O", 0.8442, 0.692, 0.8297], ["O", 0.464, 0.594, 0.7462], ["Zr", 0.8106, 0.8293, 0.6801]]}, "definitions": "The barrier for holes is the channel's valence edge less the insulator's, and that for electrons is the insulator's conduction edge less the channel's. By our own rule, the glass's valence edge passes over one filled level for every 20 anions, which in oxides usually puts it 0.2 to 0.7 eV under the highest, and with nitrogen can put it further. Its conduction edge passes over up to as many empty levels that are spread over fewer than ten atoms.", "run_times": ["r²SCAN and HSE06 on the channel's crystal (4 atoms): 11 s on 16 vCPUs (Intel Xeon).", "melt, quench and vibrations of the glass with PET-MAD, 6 runs (105 atoms): 1,976 to 2,163 s each on 4 vCPUs (AMD EPYC).", "r²SCAN relaxation of the glass in the DFT code, 6 runs (105 atoms): 172 to 545 s each on 16 vCPUs (AMD EPYC, Intel Xeon).", "levels of the glass in the DFT code, once with HSE06 and twice with dielectric-dependent PBE0, 6 runs (105 atoms): 219 to 463 s each on 16 vCPUs (AMD EPYC, Intel Xeon).", "melt and quench of the insulator on the channel with PET-MAD, 10 runs (282 atoms): 1,074 to 4,193 s each on 16 vCPUs (AMD EPYC, Intel Xeon).", "r²SCAN relaxation of the stack in the DFT code, 10 runs (372 atoms): 355 to 721 s each on 16 vCPUs (AMD EPYC, Intel Xeon)."]}